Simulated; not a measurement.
{"formula": "MgBeSi2P4", "space_group": "I-4", "property": "point defect", "of": {"defect": "Tb on Mg's site"}, "method": {"name": "r²SCAN supercell at one k-point, searched from several starting structures in PBEsol, corrected for its size, and set against HSE06's band edges, with the 4f electrons of Tb held in the core, as many as Tb³⁺ has", "program": "VASP 6.6.1, with our DFT code for the band edges and the permittivity, and pydefect 0.10.1 for the correction", "known_error": "This sort of defect wasn't checked systematically, but donors' levels deeper than 0.1 eV were 0.4 eV from measured ones on average, and anion vacancies' 0.6 eV; any level at which the 4f shell of Tb gains or loses an electron is missing, and so is any charge that needs one; formation energies were 0.5 eV off for Schottky and Frenkel pairs, nearly all in halides, and a like calculation of neutral oxygen vacancies was 0.8 eV off."}, "notes": ["Charges from +1 to −1 were calculated, in a supercell of 48 atoms whose images lie 10.0 Å apart. There, at one mean-value k-point, away from Γ, VASP relaxed 13 defect structures with PBEsol, and then, with r²SCAN, the best at each charge that the defect held. A relaxation stops, often at its first step in the second functional, once it is predicted to gain under 4 meV more in the first or 8 meV in the second, and that gain is counted. One that runs out of steps may have up to 50 meV left. The size correction (after Kumagai and Oba) uses a static permittivity of 10.1 to 10.4 by axis.", "The 4f electrons of Tb are held in the core, so any band edge, level or trapping that they would bring is left out.", "Only the nearest neighbours are listed, so longer bonds may be left out.", "The remaining notes are on the crystal's structure and ground state.", "The gap in r²SCAN is typically 20 to 30% too narrow, by our tests."], "caution": "Some of these results are doubtful; see the notes after them.", "values": {"host_band_gap_eV": 1.98, "stable_charges": [1, 0], "transition_levels": [{"charges": "+1/0", "above_valence_band_eV": 1.93, "below_conduction_band_eV": 0.05, "kind": "shallow donor"}], "formation_energy_with_fermi_level_at_valence_band_top_eV": {"+1": 0.94, "0": 2.86, "-1": 5.12}, "formation_energy_with_fermi_level_in_mid_gap_eV": 1.92, "growth_for_these_energies": {"favours_the_defect": "most", "chemical_potentials_from_elements_at_0_K_eV": {"Tb": -3.38, "Mg": -1.38}, "in_equilibrium_with": ["the phases into which the crystal would decompose, in its place", "solid MgSiP₂ from the Materials Project", "solid SiP from the Materials Project", "solid TbP from the Materials Project"]}}, "structure": {"cell": {"a": 5.368, "c": 10.417}, "sites": [["Mg", "2a", 0, 0, 0], ["Be", "2c", 0, 0.5, 0.25], ["Si", "2b", 0, 0, 0.5], ["Si", "2d", 0, 0.5, 0.75], ["P", "8g", 0.2288, 0.2354, 0.3657]], "relaxed_in": "r²SCAN", "starting_structure": "a calculated one from the Open Quantum Materials Database"}, "ground_state": {"method": "r²SCAN", "program": "our DFT code", "energy_above_hull_meV_per_atom": 54, "magnetic_order": "none"}, "notes_on_the_results": {"notes": ["Aligned by the mean electrostatic potential, HSE06's valence-band top lies 0.33 eV below r²SCAN's, and its conduction-band bottom 0.07 eV above r²SCAN's, whose gap is 1.58 eV with the supercell's settings. Unless it is said below, a deep level stays put while those edges move, so its depth changes by that edge's shift.", "The level (+1/0) is shallow: no deeper state of its electron was found by a search that began in PBEsol, and a hydrogen-like model with a calculated band mass of 0.39 free-electron masses binds it by roughly 0.051 eV. No negative state was found to be stable in the gap (though the crossing (+1/−1) lies only 0.12 eV inside the conduction band).", "At a charge of +1, it has 4 P at 2.63 to 2.70 Å, where Mg had 4 P at 2.47 Å, and lies 0.3 Å off the site.", "At a charge of −1 it or the atoms near it can rearrange, but the best such structure that was found misses being stable by 0.29 eV where it comes nearest: it has 4 P at 2.61 to 2.79 Å, where Mg had 4 P at 2.47 Å, and lies 0.7 Å off the site.", "These energies put the crystal 54 meV per atom above its competing phases of other formulas, so it is taken as level with them, which narrows the chemical potentials' range or fixes them.", "No growth is in equilibrium with so unstable a crystal. Its own atoms' chemical potentials are on average 0.05 eV higher than those that are used, and one element's may be many times that, which would shift the formation energies, but not the levels."]}, "run_times": {"this_property": ["Our DFT code, r²SCAN single point (8 atoms, 75 k-points): 4 s on 4 vCPUs (Intel Xeon 6975P-C).", "Our DFT code, HSE06 single point with band energies (8 atoms, 75 k-points, bands at 4 k-points): 44 s on 16 vCPUs (Intel Xeon).", "Our DFT code, r²SCAN single point with band energies (8 atoms, 128 k-points, bands at 4 k-points): 4 s on 4 vCPUs (AMD EPYC 9R45).", "Our DFT code, r²SCAN DFPT Γ-point phonons, permittivity and Born charges with their ground state (8 atoms, 5×5×5 k-mesh, further k-points of its own for the field's response): 52 s on 4 vCPUs (Intel Xeon 6975P-C).", "pydefect, finite-size charge corrections, 12 runs: 2 to 3 s each on 4 vCPUs (AMD EPYC), summing to 26 s.", "Its runs, timed or not, include those on the perfect crystal, and any on an element, but not those behind its hull of competing phases."]}}